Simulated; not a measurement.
{"formula": "V3W4Mo4", "space_group": "C2/m", "property": "optical response and colour of a metal", "method": {"name": "r²SCAN", "program": "dft", "known_error": "In our tests on 21 metals, its reflectance near 633 nm missed the measured one by 4 percentage points in the median, but by 19 to 28 in copper, TiN and AuAl₂, and in an earlier test by 38 in VN."}, "notes": ["The spectrum is that of independent particles, without local fields or spin–orbit coupling. The free electrons' damping isn't calculated, but taken as 0.1 eV. The transitions between bands are smeared by 0.1 eV, and their lifetimes, which would smooth peaks and dips, are left out.", "A reflectance is a flat surface's at normal incidence, and the colour is that of its mirror reflection in daylight. They and ε are means over polarisations. The film is free-standing and has that mean ε, and the sunlight is AM1.5G. The sphere is far smaller than the wavelength, and a value for a range is a mean over photon energy.", "The lowest plasmon is taken as the first energy at which ε₁ rises through zero with an ε₂ under 2, or under 5 if that zero is sharp. The strongest peak of energy loss can lie far higher. Over 8 eV ε₁ often grazes zero, so the plasmon can be many eV wide, and another zero could have counted. Its energy hasn't been tested against measurement."], "values": {"unscreened_plasma_energy_of_free_electrons_eV": 6.25, "least_unscreened_plasma_energy_over_polarisations_eV": 5.79, "polarisation_of_plasmon_and_onset": "in the direction in which the crystal conducts best", "lowest_plasmon_eV": 10.83, "interband_onset_eV": null, "reflectance_percent": {"450 nm": 56, "550 nm": 56, "633 nm": 58, "650 nm": 59}, "permittivity_at_633_nm": {"ε1": -1.1, "ε2": 26}, "interband_ε2": {"0.5 eV": 85, "0.75 eV": 47, "1 eV": 44, "1.25 eV": 39, "1.5 eV": 33, "2 eV": 25, "3 eV": 22, "5 eV": 22}, "plasmonic_quality_−ε1/ε2_at_633_nm": 0.04, "colour_CIELAB": {"L*": 80, "a*": 1, "b*": 1, "C*": 1}, "sunlight_absorbed_by_an_opaque_piece_percent": 35, "daylight_through_a_10_nm_film_percent": 17, "width_of_hyperbolic_range_eV": 0.0, "absorption_of_a_small_sphere_in_water_um2_per_um3": {"400 to 700 nm": 10, "700 to 1350 nm": 3.8}, "mean_interband_ε2_from_800_to_2500_nm": 46}, "structure": {"cell": {"a": 27.917, "b": 4.385, "c": 2.713, "beta": 93.75}, "sites": [["V", "2a", 0, 0, 0], ["V", "4i", 0.3644, 0, 0.9008], ["W", "4i", 0.09, 0, 0.7249], ["W", "4i", 0.2737, 0, 0.1861], ["Mo", "4i", 0.1803, 0, 0.4534], ["Mo", "4i", 0.4549, 0, 0.6351]], "relaxed_in": "r²SCAN", "starting_structure": "a calculated one from the Alexandria database"}, "ground_state": {"method": "r²SCAN", "program": "dft", "energy_above_hull_meV_per_atom": 16, "magnetic_order": "none"}, "notes_on_the_results": {"notes": ["The free electrons' plasma energy is 6.25 eV (7.0 at 12° from c, 5.9 along b and 5.8 at 16° from a). The plasmon is given for light polarised in the direction in which the crystal conducts best. That polarisation's ε₁ first rises through zero at 1.98 eV, but with an ε₂ of 24 that is too damped to count as a plasmon. The lowest zero that is sharp, or has little loss, is the plasmon at 10.83 eV.", "For light polarised in the direction in which the crystal conducts best, the ε₂ of the transitions between bands is already over 1 at 0.3 eV, the lowest energy that is looked at, so no onset is given. A clear window, in which it stays under 1 just above the plasmon, is looked for only where the plasmon lies under 5 eV.", "The absorption of a small sphere of it in water has no strong, clear peak between 0.5 and 5 eV, but rises to 23 μm² per μm³ by 5 eV. The sphere's plasmon needs ε₁ near −3.5 and a small ε₂.", "From 4.06 eV to 4.23 eV, ε₁ is negative for one polarisation and positive for another, and that is the widest of several such stretches. But to count as hyperbolic it has to be larger in size than ε₂ in both, and no such range is 0.05 eV wide. Within that stretch it comes nearest at 4.14 eV, where ε is −0.71 + 24i nearly perpendicular to the bc plane and 0.68 + 22i at 3° from c."]}, "run_times": {"this_property": ["r²SCAN single point with independent-particle optics (11 atoms, 360 k-points, 180-point k-mesh for the optics, 184 bands, k·p interpolation between the k-points): 78 s on 16 vCPUs (AMD EPYC)."]}}